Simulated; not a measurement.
{"formula": "LaSc3(BO3)4", "space_group": "R32", "property": "spin–orbit splittings at the band edges", "method": {"name": "r²SCAN with spin–orbit coupling", "program": "dft", "known_error": "In our tests on 11 semiconductors with no atom heavier than tellurium, r²SCAN's split-off energies were typically 5% under the measured ones (in Carrier and Wei, arXiv:cond-mat/0403409), while its gaps are usually too narrow, and its spin splittings have had only one test against measurement (Sakano et al., arXiv:1205.3005)."}, "notes": ["The bands, and so the gap, were made self-consistent with spin–orbit coupling, with no atom moved.", "Coordinates of k are in the reciprocal axes of the conventional cell.", "The remaining notes are on the crystal's structure and ground state.", "A crystal with this formula and space group has been made, but this one began from another, predicted structure, and needn't have the same arrangement of atoms.", "The gap in r²SCAN is typically 20 to 30% too narrow, by our tests."], "structure": {"cell": {"a": 9.53, "c": 8.478}, "sites": [["La", "3a", 0, 0, 0], ["Sc", "9d", 0.5052, 0, 0], ["B", "3b", 0, 0, 0.5], ["B", "9e", 0.4908, 0, 0.5], ["O", "9e", 0.1452, 0, 0.5], ["O", "9e", 0.6355, 0, 0.5], ["O", "18f", 0.0135, 0.1925, 0.814]], "relaxed_in": "r²SCAN", "starting_structure": "a calculated one from the Materials Project"}, "values": {"r²SCAN_gap_without_the_coupling_eV": 4.5, "r²SCAN_gap_with_the_coupling_eV": 4.49, "valence_top_at": "Γ", "conduction_bottom_at": "near k = (0.14, 0.03, 0.28)", "valence_spin_splitting_meV": 0, "valence_spin_splitting_coefficient_α_eV_Å": "under 0.05", "conduction_spin_splitting_meV": 10}, "ground_state": {"method": "r²SCAN", "program": "dft", "energy_above_hull_meV_per_atom": 110, "magnetic_order": "none"}, "notes_on_the_results": {"notes": ["Without the coupling, the valence edge at Γ has three levels within 186 meV. With it, the second pair of levels there lies 183 meV lower than the first, and the third 189 meV lower. The closest fit to one threefold level has a split-off energy of 8.1 meV. That doesn't count as a value, since unrelated levels can fit so small an energy by chance.", "Without the coupling, the conduction edge isn't a threefold level that lies clear of the other bands, so it gets no split-off energy.", "Spins at the valence edge: the band's two branches lie within 1 meV of each other. Near Γ they have no splitting that is linear in k, or one with a coefficient under 0.05 eV Å. The fit gives about 0.009, which is too small to be resolved here.", "Spins at the conduction edge: the band's two branches lie 9.8 meV apart. The edge is a valley away from the k-points at which time reversal makes them meet, so it has no linear coefficient.", "The remaining notes are on the crystal's structure and ground state.", "The crystal lies 110 meV per atom above another structure of this formula, one from the Materials Project in space group C2/c."]}, "run_times": {"this_property": ["r²SCAN+SOC single point with band energies (20 atoms, 54 k-points, with a search for the band edges over many further k-points): 67 s on 16 vCPUs (Intel Xeon)."]}}